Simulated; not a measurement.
{"formula": "Bi2SeS2", "space_group": "R-3m", "property": "electric field gradients and quadrupole couplings", "method": {"name": "r²SCAN+rVV10", "program": "dft", "known_error": "In our tests on 74 crystals, 83 quadrupole couplings of various elements lay typically 10% from the measured ones, and within 25% four times in five, though small ones can be far off."}, "notes": ["The gradients are for atoms at rest. Vzz is the tensor's principal value of largest size. A coupling is the size of eQVzz/h, for the isotope's tabulated quadrupole moment Q (Stone, IAEA, INDC(NDS)-0833, 2021, and for Bi arXiv:2503.19488). The gradients are calculated with harder PAW data than usual, which can change the gradients at elements other than Bi by about a tenth.", "Spin–orbit coupling is left out, which can move the gradients at and beside Bi. In our tests it moved some heavy elements' by next to nothing, and Bi's in Bi₂Se₃ by over half.", "The remaining notes are on the crystal's structure and ground state.", "The ground state's two gaps alone don't show whether spin–orbit coupling has inverted the bands.", "Without spin–orbit coupling, the gap in r²SCAN+rVV10 of a compound of Pb, Bi or Po can be far wider than the real one, as it is in PbTe and Bi₂Te₃.", "With spin–orbit coupling a gap in r²SCAN+rVV10 is usually too narrow, unless the bands are inverted, so it needn't be nearer the real one than the gap without."], "values": {"sites": {"Bi": {"Vzz_1e21_V_per_m2": 3.31, "asymmetry": 0.0, "Vzz_axis": "along c", "isotope": "209Bi", "quadrupole_coupling_size_MHz": 33.8, "highest_NQR_line_MHz": 5.63}, "Se": {"Vzz_1e21_V_per_m2": 9.47, "asymmetry": 0.0}, "S": {"Vzz_1e21_V_per_m2": -3.71, "asymmetry": 0.0, "isotope": "33S", "quadrupole_coupling_size_MHz": 6.23, "highest_NQR_line_MHz": 3.11}}}, "structure": {"cell": {"a": 4.065, "c": 28.455}, "sites": [["Bi", "6c", 0, 0, 0.4027], ["Se", "3a", 0, 0, 0], ["S", "6c", 0, 0, 0.2147]], "relaxed_in": "r²SCAN+rVV10", "starting_structure": "a calculated one from the Alexandria database"}, "ground_state": {"method": "r²SCAN+rVV10", "program": "dft", "energy_above_hull_meV_per_atom": 42, "magnetic_order": "none"}, "notes_on_the_results": {"notes": ["By Löwdin's projections, Bi's p orbital along the axis of Vzz holds 0.74 electrons, and the two across it 0.75 each on average. These counts move charge from anions to cations, so they compare only between sites with like neighbours, and to about 0.03 electron. In our tests an imbalance of under 0.2 electron followed the gradient poorly."]}, "run_times": {"this_property": ["r²SCAN+rVV10 single point with electric field gradients (5 atoms, 392 k-points, 800 eV cutoff): 13 s on 4 vCPUs (AMD EPYC).", "r²SCAN+rVV10 single point (5 atoms, 392 k-points): 6 s on 4 vCPUs (AMD EPYC).", "Together these used 76 vCPU-seconds."]}}